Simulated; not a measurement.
{"formula": "Cs2Sb4O11", "space_group": "C2/m", "property": "orbital make-up of the electronic states", "method": {"name": "r²SCAN, with Löwdin's projections of the states", "program": "our DFT code", "known_error": "In our tests on 61 crystals, our DFT code and VASP agreed within 0.05 eV on a centre and 1 point on a share nine times in ten, but another choice of orbitals often changes a share by 10 to 60% of itself, and typically moves a centre by 0.1 eV, or by 0.3 for an early metal's d and 0.7 for a metal's p."}, "notes": ["Our DFT code projects the states on free atoms' orbitals, made orthogonal by Löwdin's method, and our own script averages over energy, so counts and shares are approximate.", "A shell's centre is the mean energy of the middle 80% of its filled states, over all its element's atoms, and its marks are the means around their 10% and 90% points. Its count includes its share of the bonds, so a formally empty shell has one too.", "What a shell has below the lowest energy that is counted, as in the 2s bands of N, O and F, is left out, so its count can be short.", "Energies are from the valence-band top, and states are counted down to −12 eV, or −17 for Cs 5p and Sb 5s. A shell may have gaps between its marks, so its centre is a mean and needn't be a level. Weight in a distant band can pull a mark far out, and the centre too.", "The shares of the highest filled and the lowest empty state are means over any states that are degenerate with them. Those within 0.3 eV can differ, since a flatter band nearby can outweigh that state.", "The rest of the states lies in shells that aren't named, such as most elements' outer s, or in no orbital, as between the atoms. Most metals' empty p shells aren't projected on, so their neighbours' counts and shares take in part of that weight.", "The empty d shell of Cs isn't projected on, so the other atoms' shares take in part of that weight.", "These states are calculated without spin–orbit coupling, which would split Cs 5p and Sb 5p.", "The remaining notes are on the crystal's structure and ground state.", "The gap in r²SCAN is typically 20 to 30% too narrow, by our tests."], "structure": {"cell": {"a": 19.755, "b": 7.665, "c": 7.335, "beta": 96.34}, "sites": [["Cs", "4i", 0.0051, 0, 0.2508], ["Cs", "4i", 0.2265, 0, 0.0033], ["Sb", "4i", 0.4239, 0, 0.381], ["Sb", "4i", 0.4288, 0, 0.8991], ["Sb", "8j", 0.1742, 0.2444, 0.44], ["O", "4g", 0, 0.332, 0], ["O", "4i", 0.1598, 0, 0.3734], ["O", "4i", 0.3335, 0, 0.4875], ["O", "4i", 0.3847, 0, 0.1282], ["O", "4i", 0.4773, 0, 0.6532], ["O", "8j", 0.0905, 0.2491, 0.5736], ["O", "8j", 0.1268, 0.3032, 0.1968], ["O", "8j", 0.2385, 0.2152, 0.6644]], "relaxed_in": "r²SCAN", "starting_structure": "a measured one from the Crystallography Open Database"}, "values": {"filled_shells": {"Cs 5p": {"electrons_per_atom": 6.0, "centre_eV": -5.72, "lower_mark_eV": -6.3, "upper_mark_eV": -4.6}, "Sb 5s": {"electrons_per_atom": 0.7, "centre_eV": -7.82, "lower_mark_eV": -9.1, "upper_mark_eV": -5.0}, "Sb 5p": {"electrons_per_atom": 1.1, "centre_eV": -4.26, "lower_mark_eV": -6.3, "upper_mark_eV": -2.3}, "O 2p": {"electrons_per_atom": 5.1, "centre_eV": -1.97, "lower_mark_eV": -5.8, "upper_mark_eV": -0.3}}, "shares_within_0.3_eV_of_the_valence_band_top_percent": {"O 2p": 97, "the rest": 3}, "shares_within_0.3_eV_of_the_conduction_band_bottom_percent": {"Sb 5s": 36, "O 2p": 28, "Sb 5p": 3, "the rest": 33}, "shares_of_the_highest_filled_state_percent": {"O 2p": 98, "the rest": 2}, "shares_of_the_lowest_empty_state_percent": {"Sb 5s": 36, "O 2p": 25, "Sb 5p": 2, "the rest": 37}}, "ground_state": {"method": "r²SCAN", "program": "our DFT code", "energy_above_hull_meV_per_atom": 0, "magnetic_order": "none"}, "notes_on_the_results": {"notes": ["The highest energy at which Cs 5p holds most of the states is −5.16 eV, with no empty range between that and the next filled states."]}, "run_times": {"this_property": ["Our DFT code, r²SCAN single point with density of states (34 atoms, 4×4×4 k-mesh, 8×8×8 k-mesh for the density of states): 2.0 min on 16 vCPUs (AMD EPYC)."]}}